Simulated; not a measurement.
{"fragment": "SiH3", "formula": "SiH3", "covered_by": "Br*, 7 in the cell, or 6.3 a nm²", "face": "Mo(321)", "about": "Part of a network of reactions for the thermal atomic layer deposition of Mo on itself. The slab was cut from the crystal at rev-vdW-DF2's lattice (a = 3.149 Å), and is 8.2 Å thick, with its lowest 45% of atoms held. It has narrow (110) terraces, between close-packed steps. In rev-vdW-DF2's tests of this slab with Cl, CO and an adatom, a finer k-mesh than the energies' moved an energy of adsorption by up to 0.02 eV (0.9%), a wider cell (where the site was the same) by 0.010 eV (0.5%), and more held layers by 0.007 eV (0.4%), where the percentages are of those energies' mean size.", "method": "Plane-wave PAW DFT in our DFT code. rev-vdW-DF2 made the structures and vibrations, from starts that learned potentials proposed, and r²SCAN+rVV10, optB88-vdW and RPBE are single points on those structures. optB88-vdW is close kin to rev-vdW-DF2, so their agreement shows little. RPBE has no dispersion, so it binds large fragments too weakly, to the slab and to each other. A star marks what is adsorbed. Energies are electronic, with no zero-point energy unless they say so. PET-MAD ran with D3 dispersion. The slab is Mo66, with its lowest 30 atoms held, in a cell of 1.11 nm² by 25 Å, with a dipole correction. Its k-mesh is 2×2 shifted for structures and 3×3 for energies, which are extrapolated from a Gaussian smearing of 0.2 eV. Each energy had a search for lower electronic states. rev-vdW-DF2's also tested for a magnet, and the other methods have spin only where it found one. In a bond or a structure the slab's atoms are marked (s) and the layer's (l), and z is from the slab's highest atom under the layer alone. Atoms count as bonded within 1.22 times the sum of their covalent radii plus 0.1 Å, and hollows of different stacking aren't told apart. Wavenumbers are with the slab held still, so by the reduced mass the stretch of a bond to one of its atoms is too low, by up to about half where that atom is much the lighter. The layer is held still too, so the stretch of a heavy atom's bond to one of its light atoms can be several times too low. The layer's copies are spectators, and whatever the equation names is added to them. Every structure has that same count, which stay whole on the slab but are arranged anew, and its energy is taken against the layer alone, as its own search arranged it, which needn't be the lowest way. What is added can squeeze the spectators into the rest of a small cell, which can cost more than on a wide face at this coverage. Only a metal atom that is added, bare or in a complex, may bond to spectators, and not if one of its ligands is their like. Any other bond to one counts as another species, and so as another step. Whether such a layer would form, or last at a process's temperature, isn't tested here.", "the_layer_alone_in_rev-vdW-DF2": {"copies_by_their_bonds": {"Br to 3 Mo": 4, "Br to 2 Mo": 3}}, "known_errors": ["Against 9 binding energies of H, O and small molecules on Ru, Rh and Ir, derived from measurements, the mean absolute error was 0.33 eV (29% of the mean size) in rev-vdW-DF2, 0.49 (43%) in r²SCAN+rVV10, 0.33 (29%) in optB88-vdW and 0.29 (25%) in RPBE. In rev-vdW-DF2, all of them were too strong. RPBE's error is mostly that of NH₃ and two alkanes, which it binds too weakly or not at all. In rev-vdW-DF2, 7 differences between them of over 0.2 eV (0.61 on average) were 25% off, and 100% had the right sign. So rev-vdW-DF2 missed our pass mark (0.2 eV and 25%, with differences under 50% off and 85% right in sign). Trends between faces are barely tested. No measured case had a halogen, a precursor or a large ligand, or was on Mo or a compound.", "That check is of clean faces. Among spectators only two values were checked, water's binding among O on Ru and CO's barrier to burning among O on Rh (with 0.44 of a layer, against the measured 0.5), and the mean absolute error was 0.18 eV (20% of the mean size) in rev-vdW-DF2, 0.33 (37%) in r²SCAN+rVV10, 0.18 (21%) in optB88-vdW and 0.27 (30%) in RPBE. These are too few for a pass.", "A lower arrangement may exist. A fragment that is no step's reactant has seldom had such a start.", "Of 161 random states and tops on covered faces, a search twice as long from another seed found one lower by over 0.1 eV for 29 (18%), by 1.12 eV at most, and only a higher one for 25. It found one for 1 of the 2 that had none.", "In 14 random cases with no spin in the narrower cells, VASP's r²SCAN+rVV10 gave the saddles' heights over their two ends within 0.008 eV of this program's on average (1.0% of their mean size), and 0.04 eV at worst."], "search": "The learned potential PET-MAD relaxed 68 starts, and then 32 changes to the lowest. Some were set aside, as it broke up (22 starts); it bonded to a spectator (9 starts). Another learned potential relaxed the lowest again. DFT relaxed 5 of the proposed structures.", "reaction": "SiH4(g) → SiH3* + 0.5 H2(g)", "its_energy_eV": {"covered": {"rev-vdW-DF2": -1.6, "r²SCAN+rVV10": -1.84, "optB88-vdW": -1.37, "RPBE": -0.78, "range": "1.06 eV, 76% of their mean size (0.47 eV without RPBE)", "signs": "agree"}, "clean": {"rev-vdW-DF2": -2.44, "r²SCAN+rVV10": -2.74, "optB88-vdW": -2.24, "RPBE": -1.89}}, "rise_from_the_clean_face_eV": {"rev-vdW-DF2": 0.83, "r²SCAN+rVV10": 0.9, "optB88-vdW": 0.87, "RPBE": 1.11, "range": "0.28 eV, 30% of their mean size (0.07 eV without RPBE)", "signs": "agree"}, "in_rev-vdW-DF2": {"bonded": "Si to 6 Mo; H to 1 Mo (×2)", "bonded_on_the_clean_face": "Si to 6 Mo; H to 1 Mo (×2)", "bonds_to_the_slab_Å": {"Si1–Mo(s)": [2.52, 2.62, 2.71, 2.99, 3.11, 3.12], "H3–Mo(s)": [1.85], "H4–Mo(s)": [1.86]}, "own_bonds_Å": {"Si1–H2": 1.5, "Si1–H3": 1.64, "Si1–H4": 1.69}, "bader_charge_e": -0.49, "bader_charges_e": {"Si1": 1.23, "H2": -0.62, "H3": -0.56, "H4": -0.54}, "work_function_eV": {"the_layer_alone": 4.72, "with_it": 4.82}, "wavenumbers_cm-1": "186 234 299 386 481 597 696 1168 1387 1416 1497 2091", "to_the_nearest_spectators_Å": ["H3–Br(l) 2.64", "Si1–Br(l) 3.67", "Si1–Br(l) 4.01"], "structure_Å": "Si1 0.00 0.00 0.74; H2 -0.31 0.65 2.05; H3 -0.15 -1.47 1.43; H4 1.67 0.14 0.94; Mo(s) -0.99 0.12 -1.58; Mo(s) 1.02 -1.77 -1.61; Mo(s) 0.02 2.54 -0.84; Mo(s) 2.01 0.67 -0.82; Mo(s) -2.96 -0.62 -0.01; Mo(s) -0.91 -2.46 0.07; Br(l) 0.00 -3.98 2.24; Br(l) -0.80 3.50 1.49; Br(l) -3.67 0.88 2.10"}, "run_times": ["a search for a fragment's layers with the learned potential PET-MAD (80 atoms): 1,200 s on 16 vCPUs (AMD EPYC).", "anneals by molecular dynamics, and relaxations with a learned potential, and not DFT (73 atoms): 96 s on one shared H100.", "relaxations with a learned potential, and not DFT, 2 runs (73 to 77 atoms): 1 to 3 s each on one shared H100.", "rev-vdW-DF2 relaxation of a slab in our DFT code, 10 runs (73 to 77 atoms): 66 to 147 s each on 16 vCPUs (AMD EPYC, Intel Xeon).", "rev-vdW-DF2 single point on a slab in our DFT code, with a search for lower electronic states, 4 runs (73 to 77 atoms): 28 to 418 s each on 16 vCPUs (AMD EPYC).", "a search for a fragment's poses with the learned potential PET-MAD (70 atoms): 117 s on 16 vCPUs (AMD EPYC).", "a search for a fragment's poses among spectators with the learned potential PET-MAD (77 atoms): 255 s on 16 vCPUs (AMD EPYC).", "r²SCAN+rVV10 single point on a slab in our DFT code, with a search for lower electronic states, 2 runs (73 to 77 atoms): 178 to 191 s each on 16 vCPUs (AMD EPYC).", "optB88-vdW single point on a slab in our DFT code, with a search for lower electronic states, 2 runs (73 to 77 atoms): 58 to 173 s each on 16 vCPUs (AMD EPYC, Intel Xeon).", "RPBE single point on a slab in our DFT code, with a search for lower electronic states, 2 runs (73 to 77 atoms): 48 to 202 s each on 16 vCPUs (AMD EPYC, Intel Xeon).", "rev-vdW-DF2 force constants of an adsorbate by finite differences in our DFT code (77 atoms): 387 s on 16 vCPUs (AMD EPYC)."]}